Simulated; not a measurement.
{"formula": "YCuTeS", "space_group": "P2_1/c", "property": "point defect", "of": {"defect": "Tb on Y's site"}, "method": {"name": "HSE06 supercell at one k-point, with the atoms held where r²SCAN left them after a search in PBEsol, and corrected for its size, with the 4f electrons of Tb held in the core, as many as Tb³⁺ has", "program": "VASP 6.6.1, with our DFT code for the band gap and the permittivities, and pydefect 0.10.1 for the correction", "known_error": "This sort of defect wasn't checked systematically, but donors' levels deeper than 0.1 eV were 0.3 eV from measured ones on average, and anion vacancies' 0.5 eV; any level at which the 4f shell of Tb gains or loses an electron is missing, and so is any charge that needs one."}, "notes": ["Charges from +2 to −2 were calculated, in a supercell of 48 atoms whose images lie 9.7 Å apart. There, at one mean-value k-point, away from Γ, VASP relaxed 15 defect structures with PBEsol, and then, with r²SCAN, the best at each charge that the defect held. A relaxation stops, often at its first step in the second functional, once it is predicted to gain under 4 meV more in the first or 8 meV in the second, and that gain is counted. One that runs out of steps may have up to 50 meV left. The size correction (after Kumagai and Oba) uses a static permittivity of 20 to 37 by axis.", "The 4f electrons of Tb are held in the core, so any band edge, level or trapping that they would bring is left out.", "An electron that might trap itself beside it wasn't sought. Only the nearest neighbours are listed, so longer bonds may be left out.", "The remaining notes are on the crystal's structure and ground state.", "r²SCAN puts Cu's and Ag's filled d levels too high, so such a compound's gap is typically 0.6 to 1.1 eV too narrow, and can close.", "With spin–orbit coupling a gap in r²SCAN is usually too narrow, so it needn't be nearer the real one than the gap without."], "structure": {"cell": {"a": 6.309, "b": 7.42, "c": 7.441, "beta": 92.73}, "sites": [["Y", "4e", 0.1377, 0.0227, 0.2699], ["Cu", "4e", 0.4229, 0.6543, 0.4637], ["Te", "4e", 0.3791, 0.1115, 0.7242], ["S", "4e", 0.0774, 0.7322, 0.4993]], "relaxed_in": "r²SCAN", "starting_structure": "a guess, made by putting other elements into another crystal's structure, and relaxing or resizing it with learned potentials"}, "values": {"host_band_gap_eV": 1.13, "stable_charges": [0], "transition_levels": []}, "ground_state": {"method": "r²SCAN", "program": "our DFT code", "energy_above_hull_meV_per_atom": 35, "magnetic_order": "none"}, "notes_on_the_results": {"notes": ["VASP then ran HSE06 on one of the defect's structures and on the perfect cell, with the atoms held. Those are the states that were stable in r²SCAN or might become so, and the hybrid hasn't tested any other charge. The valence-band top is the perfect cell's highest level, moved by r²SCAN's step from its k-point to the true top, and the gap of 1.1 eV is HSE06's by our DFT code. These values leave out spin–orbit coupling, which narrows the ground state's gap by 0.10 eV.", "The defect is neutral at every Fermi level, with no level found in the gap. No positive state was found to be stable in the gap. No negative state was found to be stable in the gap.", "Counting from the valence-band top, the study from r²SCAN's energies, in the same gap, has no level in the gap.", "At a charge of 0, it has 4 S at 2.77 to 2.91 Å, 4 Te at 3.14 to 3.67 Å and 1 Cu at 3.25 Å, where Y had 4 S at 2.78 to 2.88 Å, 4 Te at 3.14 to 3.70 Å and 1 Cu at 3.25 Å."]}, "run_times": {"this_property": ["Our DFT code, r²SCAN single point (16 atoms, 36 k-points): 15 s on 4 vCPUs (Intel Xeon).", "Our DFT code, HSE06 single point with band energies (16 atoms, 54 k-points, bands at 1 k-point): 4.4 min on 16 vCPUs (AMD EPYC).", "Our DFT code, HSE06 single point (16 atoms, 54 k-points): 3.6 min on 16 vCPUs (AMD EPYC).", "Our DFT code, r²SCAN single point with band energies (16 atoms, 54 k-points, bands at 4 k-points): 19 s on 4 vCPUs (Intel Xeon).", "Our DFT code, r²SCAN DFPT Γ-point phonons, permittivity and Born charges with their ground state (16 atoms, 108 k-points, 441-point k-mesh for the density and further k-points of its own for the field's response): 6.4 min on 16 vCPUs (AMD EPYC).", "pydefect, finite-size charge corrections, 12 runs: 2 s each on 4 vCPUs, summing to 24 s.", "Its runs, timed or not, include those on the perfect crystal, and the semilocal search for the defect's structures."]}}